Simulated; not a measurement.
{"formula": "Li4Zn(NH2)6", "space_group": "C222_1", "property": "dielectric response", "method": {"name": "r²SCAN perturbation theory, at 0 K", "program": "dft"}, "notes": ["Harmonic stretches of bonds to H lie several per cent above the real ones.", "Any group that turns in the real crystal, and would add to the static permittivity, is held here in one orientation.", "The indices and the reflectance, at normal incidence, hold well below the gap and above the vibrations, and the polarisability is by Clausius and Mossotti's relation. A single permittivity is a mean over directions, and the single index and the reflectance follow from the mean electronic permittivity. The principal indices are listed lowest first, and the birefringence is their spread.", "Tensors have x along a and y in the plane of a and b, and a Born tensor is that of the atom at its site's listed position, with a row for each direction of the field. An element's sites are numbered in the structure's order.", "The listed frequencies are harmonic, at Γ and transverse, with each degenerate set given once. Stability away from Γ wasn't calculated.", "The static permittivity is for a cell that keeps its shape, so it leaves out any part from a piezoelectric strain.", "The remaining notes are on the crystal's structure and ground state.", "The gap in r²SCAN is typically 20 to 30% too narrow, by our tests."], "structure": {"cell": {"a": 4.896, "b": 15.46, "c": 9.91}, "sites": [["Li", "4a", 0.0034, 0, 0], ["Li", "4b", 0, 0.3418, 0.25], ["Li", "4b", 0, 0.8409, 0.25], ["Li", "4b", 0, 0.9978, 0.25], ["Zn", "4b", 0, 0.1699, 0.25], ["N", "8c", 0.2028, 0.0867, 0.3738], ["N", "8c", 0.2387, 0.0812, 0.8683], ["N", "8c", 0.2492, 0.2529, 0.148], ["H", "8c", 0.0745, 0.2814, 0.6365], ["H", "8c", 0.0862, 0.4533, 0.3835], ["H", "8c", 0.0981, 0.4205, 0.8466], ["H", "8c", 0.1783, 0.2584, 0.0518], ["H", "8c", 0.2181, 0.1185, 0.4636], ["H", "8c", 0.2323, 0.1198, 0.9519]], "relaxed_in": "r²SCAN", "starting_structure": "a calculated one from the Materials Project"}, "values": {"static_permittivity": 5.01, "electronic_permittivity": 2.7, "ionic_permittivity": 2.3, "refractive_index": 1.64, "principal_refractive_indices": [1.622, 1.623, 1.686], "birefringence": 0.065, "reflectance_below_the_gap": 0.059, "electronic_polarisability_Å3_per_formula_unit": 16.2, "static_permittivity_tensor": [[4.7, 0, 0], [0, 5.72, 0], [0, 0, 4.6]], "electronic_permittivity_tensor": [[2.63, 0, 0], [0, 2.84, 0], [0, 0, 2.63]], "born_charges_e": [{"site": "Li1", "mean": 0.92, "tensor": [[0.84, 0, 0], [0, 0.99, 0.07], [0, 0.06, 0.92]]}, {"site": "Li2", "mean": 0.91, "tensor": [[0.89, 0, 0], [0, 0.99, 0], [-0.03, 0, 0.84]]}, {"site": "Li3", "mean": 0.94, "tensor": [[0.95, 0, -0.01], [0, 0.98, 0], [-0.04, 0, 0.87]]}, {"site": "Li4", "mean": 0.97, "tensor": [[0.87, 0, -0.02], [0, 1.1, 0], [-0.04, 0, 0.92]]}, {"site": "Zn", "mean": 1.66, "tensor": [[1.69, 0, 0.02], [0, 1.57, 0], [-0.01, 0, 1.7]]}, {"site": "N1", "mean": -1.22, "tensor": [[-0.98, 0.01, -0.09], [0.07, -1.51, 0.27], [-0.1, 0.29, -1.18]]}, {"site": "N2", "mean": -1.2, "tensor": [[-1.12, -0.15, 0.09], [-0.19, -1.39, 0.19], [0.09, 0.19, -1.1]]}, {"site": "N3", "mean": -1.21, "tensor": [[-1.18, -0.3, 0.1], [-0.23, -1.43, 0.13], [0.14, 0.11, -1.01]]}, {"site": "H1", "mean": 0.16, "tensor": [[0.09, 0.09, -0.12], [0.09, 0.21, 0.04], [-0.08, 0.02, 0.18]]}, {"site": "H2", "mean": 0.17, "tensor": [[0.03, 0.09, 0.1], [0.13, 0.26, -0.01], [0.09, 0, 0.22]]}, {"site": "H3", "mean": 0.13, "tensor": [[-0.13, 0.05, 0], [0.04, 0.31, 0.04], [-0.05, 0.05, 0.21]]}, {"site": "H4", "mean": 0.15, "tensor": [[0.23, 0.05, -0.05], [0.02, 0.29, 0.01], [-0.03, 0, -0.08]]}, {"site": "H5", "mean": 0.18, "tensor": [[0.2, 0.02, -0.06], [-0.03, 0.26, -0.06], [-0.1, -0.06, 0.1]]}, {"site": "H6", "mean": 0.15, "tensor": [[0.24, 0.02, -0.03], [0, 0.18, -0.15], [-0.07, -0.12, 0.03]]}], "infrared_active_frequencies_cm-1": [58, 76, 97, 103, 116, 116, 132, 144, 152, 159, 174, 187, 190, 193, 219, 238, 243, 249, 259, 275, 281, 284, 301, 304, 311, 319, 326, 328, 340, 343, 345, 360, 361, 362, 377, 388, 395, 396, 397, 403, 405, 412, 413, 427, 428, 440, 451, 452, 458, 466, 468, 482, 499, 534, 541, 548, 561, 571, 605, 619, 630, 660, 666, 675, 680, 699, 704, 714, 734, 743, 748, 764, 767, 785, 815, 819, 1522, 1525, 1526, 1556, 1567, 1582, 1583, 1587, 1607, 3407, 3407, 3408, 3430, 3430, 3430, 3434, 3435, 3435, 3475, 3476, 3476, 3503, 3505, 3506, 3506, 3507, 3508], "permittivity_that_each_adds": [0.01, 0.03, 0.0, 0.0, 0.01, 0.0, 0.03, 0.02, 0.0, 0.01, 0.0, 0.0, 0.0, 0.0, 0.01, 0.0, 0.0, 0.0, 0.01, 0.0, 0.03, 0.05, 0.01, 0.06, 0.0, 0.0, 0.02, 0.0, 0.03, 0.0, 0.0, 0.01, 0.01, 0.01, 0.0, 0.06, 0.13, 0.01, 0.09, 0.01, 0.09, 0.36, 0.04, 0.07, 0.01, 0.0, 0.22, 0.01, 0.02, 0.24, 0.17, 0.13, 0.07, 0.01, 0.0, 0.01, 0.0, 0.0, 0.0, 0.01, 0.01, 0.03, 0.0, 0.01, 0.01, 0.0, 0.06, 0.0, 0.0, 0.0, 0.0, 0.0, 0.01, 0.0, 0.0, 0.0, 0.0, 0.0, 0.0, 0.0, 0.0, 0.0, 0.0, 0.0, 0.0, 0.0, 0.0, 0.0, 0.0, 0.0, 0.0, 0.0, 0.0, 0.0, 0.0, 0.0, 0.0, 0.0, 0.0, 0.0, 0.0, 0.0, 0.0], "other_optical_frequencies_cm-1": [75, 151, 192, 237, 242, 249, 326, 334, 351, 360, 390, 411, 430, 461, 468, 507, 538, 646, 672, 694, 724, 791, 803, 1533, 1554, 1610, 3408, 3430, 3434, 3476, 3505, 3509], "highest_polar_longitudinal_frequency_cm-1": 3508}, "ground_state": {"method": "r²SCAN", "program": "dft", "energy_above_hull_meV_per_atom": 0, "magnetic_order": "none"}, "notes_on_the_results": {"notes": ["Of the 2.30 that the ions add to the mean permittivity, 0.36 comes from the vibration at 412 cm⁻¹ (kinetic energy 57% N, 24% Li and 10% Zn), 0.24 from that at 466 cm⁻¹ (37% Li, 32% H and 29% N) and 0.22 from that at 451 cm⁻¹ (41% Li, 32% H and 27% N). The lowest vibration that adds 0.1 or more is at 395 cm⁻¹ (40% N, 31% Li and 22% H), and adds 0.13. The polar vibrations' mean frequency, weighted by what each adds and taken over inverse squares, is 396 cm⁻¹. That leaves out those under 144 cm⁻¹, which together add only 0.09.", "The lowest optical vibration's kinetic energy is 53% Zn and 33% N, and the highest one's 92% H."], "on_the_method": {"known_error": "In our tests against measurements, in r²SCAN, electronic permittivities of main-group and closed-shell compounds were typically 4% too high (65 crystals), and static ones under 20 were 4% off (85, mostly measured at room temperature), but no tested crystal was molecular or hydrogen-bonded."}}, "run_times": {"this_property": ["r²SCAN DFPT Γ-point phonons, permittivity and Born charges with their ground state (46 atoms, 45 k-points, further k-points of its own for the field's response): 2.1 min on 16 vCPUs (Intel Xeon)."]}}